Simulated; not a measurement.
{"formula": "TiCoSb", "space_group": "F-43m", "property": "sound speeds, the Debye temperature, and rough estimates of the thermal conductivity", "method": {"name": "Christoffel's equation for sound, starting from the crystal as relaxed in PBEsol", "program": "dft", "run_in": "PBEsol", "by_quantity": ["Debye temperature, longitudinal speed of sound, transverse speed of sound: PBEsol, from the elastic constants"], "in_general": "The elastic constants, from strained cells in the ground state's own method, give the speeds and the Debye temperature. Cahill's model gives the conductivity of a glass, and Slack's formula a rough one for the crystal, with no scattering calculated and the anharmonicity guessed from Poisson's ratio. In our test on 51 measured crystals, with r²SCAN's elastic constants, Slack's was typically off by a factor of 2.6, either way. The ground state's own program gives the stresses. Our own scripts fit the elastic constants to them, and apply the published formulas."}, "values": {"longitudinal_sound_speed_of_a_polycrystal_in_km/s": 5.89, "shear_sound_speed_of_a_polycrystal_in_km/s": 3.27, "Debye_mean_of_the_sound_speeds_in_km/s": 3.64, "highest_sound_speed_in_any_direction_in_km/s": 6.1, "lowest_sound_speed_in_any_direction_in_km/s": 3.09, "acoustic_impedance_of_a_polycrystal_in_MRayl": 45.4, "Debye_temperature_from_the_elastic_constants_in_K": 426, "least_lattice_thermal_conductivity_at_300_K_by_Cahill's_model_in_W/(m_K)": 0.94, "lattice_thermal_conductivity_at_300_K_by_Slack's_formula_in_W/(m_K)": 28.1}, "structure": {"cell": {"a": 5.818}, "sites": [["Ti", "4a", 0, 0, 0], ["Co", "4c", 0.25, 0.25, 0.25], ["Sb", "4b", 0.5, 0.5, 0.5]], "relaxed_in": "PBEsol", "starting_structure": "a calculated one from the Materials Project"}, "notes_on_the_results": {"notes": ["Sound, from the elastic constants by the DFT code's PBEsol: in a polycrystal 5.89 km/s lengthwise and 3.27 in shear, from a bulk modulus of 157 GPa, a shear modulus of 82.4 GPa and a density of 7.71 g/cm³. Its acoustic impedance is 45.4 MRayl.", "The three waves' speeds in km/s are 6.10, 3.09 and 3.09 along a. Over all directions they range from 3.09 to 6.10.", "Debye temperature: 426 K, from a mean speed of 3.64 km/s, which is over the single crystal's directions and weights the slowest waves most.", "Cahill's model gives 0.94 W/(m K) at 300 K for the conductivity that its lattice would have as a glass, which is roughly the least that it could have.", "Slack's formula gives 28 W/(m K) at 300 K, for 3 atoms in the primitive cell and a Grüneisen parameter of 1.64, which is only guessed from Poisson's ratio, 0.28. No scattering of phonons was calculated."]}, "run_times": {"this_calculation": ["PBEsol relaxation in a fixed cell for the elastic constants, 2 runs (3 atoms, 7×7×7 k-mesh, 3 steps): 6 to 7 s each on 4 vCPUs (AMD EPYC)."]}}